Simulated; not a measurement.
{"formula": "Sc2O3", "space_group": "R-3", "property": "band gap under pressure", "method": {"name": "r²SCAN, from cells of slightly less and more volume with the shape and atoms relaxed, at 0 K", "program": "dft", "known_error": "In our tests of r²SCAN on nine mostly stiff crystals without moments, the gap's dE/d ln V was on average 1.0 eV from the measured one and its dE/dP 7 meV per GPa, though a soft crystal's error per GPa can be many times that."}, "notes": ["The remaining notes are on the crystal's structure and ground state.", "The gap in r²SCAN is typically 20 to 30% too narrow, by our tests."], "caution": "Some of these results are doubtful; see the notes after them.", "values": {"gap_slope_with_pressure_meV_per_GPa": null, "gap_slope_with_log_volume_eV": null, "least_direct_gap_slope_with_log_volume_eV": -2.7, "hydrostatic_bulk_modulus_GPa": 147}, "measured": ["Measured on Sc2O3 (Ia-3): bulk modulus 189 GPa (powder, equation of state).", "Measured on Sc2O3 (Ia-3): bulk modulus 198 GPa (single crystal, equation of state)."], "structure": {"cell": {"a": 5.385, "c": 14.69}, "sites": [["Sc", "3a", 0, 0, 0], ["Sc", "3b", 0, 0, 0.5], ["Sc", "6c", 0, 0, 0.2002], ["O", "18f", 0.0169, 0.3069, 0.0942]], "relaxed_in": "r²SCAN", "starting_structure": "a calculated one from the Alexandria database"}, "ground_state": {"method": "r²SCAN", "program": "dft", "energy_above_hull_meV_per_atom": 97, "band_gap_eV": 4.67, "magnetic_order": "none"}, "notes_on_the_results": {"notes": ["With 2% less and more volume (steps of 0.02 in ln V), and the shape and atoms relaxed, the pressure changes by +3.06 and −2.82 GPa, which is a bulk modulus of 147 GPa. Each 1% of volume changes a by 0.24% and c by 0.52%.", "The r²SCAN gap changes by +49 meV when squeezed and by −79 meV when stretched. Those make no single slope, as the top of the valence bands moves to another k-point when squeezed. The squeezed side alone gives a dE/d ln V of −2.46 eV and the stretched side −3.94, and neither counts as a result.", "The least direct gap changes by +53 meV when squeezed and by −55 meV when stretched, so its dE/d ln V is −2.70 eV and its dE/dP is 18.4 meV per GPa.", "The remaining notes are on the crystal's structure and ground state.", "The crystal lies 97 meV per atom above another structure of this formula, a measured one (COD 4501808) in space group Ia-3."]}, "run_times": {"this_property": ["r²SCAN relaxation in a fixed cell, 5 runs (10 atoms, 7×7×7 k-mesh): from 5 s to 11 s (both of those: 1 step) on 16 vCPUs, summing to 37 s.", "r²SCAN single point with band energies, 3 runs (10 atoms, 98 k-points): from 11 s (bands at 55 k-points) to 13 s (bands at 53 k-points) on 4 vCPUs (Intel Xeon), summing to 36 s.", "Together these used 12 vCPU-minutes."]}}